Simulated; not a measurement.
{"formula": "LiTl2TiCl6", "space_group": "C2/m", "property": "relaxed structure and formation energy", "method": {"name": "r²SCAN+U+rVV10 (U = 1.4 eV on Ti)", "program": "our DFT code", "known_error": "On oxides and halides with a U in our tests, it missed measured formation enthalpies by 0.03 eV per atom and volumes by 2% on average. Its competing phases and elements may have used any of our builds. Put on one zero, their energies agreed within 0.13 meV per atom in nine of ten, but about one magnetic run in fifty ended in another state."}, "notes": ["The values with spin–orbit coupling rest on a further run, with no atom moved and the spins started along c. All the others leave it out. In our tests on six compounds, our DFT code and VASP differed by 0.01 eV per atom on average in the coupling's effect on the formation energy.", "The hull is built from a list of measured and predicted phases of these elements, in the same method. Most of those were relaxed by a learned potential and then loosely by DFT, which in a few left the potential's cell as it was.", "The energies of the metals with a U, and of O₂, F₂ and Cl₂, each have a shift that is fitted to measured formation enthalpies.", "A label such as Cl1 counts that element's sites, in the structure's order.", "The formation energy is relative to bcc Li, hcp Tl, Ti's fitted energy and Cl₂'s fitted energy.", "Our list of phases has no other structure of this formula, so none was compared.", "Its gap is called direct or indirect in the zone of the magnetic cell, which is twice as large as the crystal's primitive cell and folds its bands.", "In our tests on five chlorides and bromides, the gap in r²SCAN with a U was up to 1.5 eV too narrow.", "r²SCAN+U+rVV10 can choose the wrong magnetic order, or give one to a crystal that really has none.", "A U can give moments to a compound with one d electron that really has none, as it does the metal SrVO₃, and VO₂, whose ions really pair.", "With a U, an order of the d orbitals can distort a crystal far more than it really does."], "caution": "Some of these results are doubtful; see the notes after them.", "structure": {"cell": {"a": 11.971, "b": 6.868, "c": 5.923, "beta": 92.09}, "sites": [["Li", "2a", 0, 0, 0], ["Tl", "4i", 0.3332, 0, 0.7258], ["Ti", "2c", 0, 0, 0.5], ["Cl", "4i", 0.1647, 0, 0.2697], ["Cl", "8j", 0.0822, 0.248, 0.743]], "relaxed_in": "r²SCAN+U+rVV10 (U = 1.4 eV on Ti)", "before_relaxation": {"source": "a calculated one, made by putting other elements into a structure from the Materials Project or the Crystallography Open Database and relaxing it with the learned potential PET-OMat", "space_group": "P-3m1", "cell": {"a": 7.132, "c": 6.145}, "sites": [["Li", "1a", 0, 0, 0], ["Tl", "2d", "1/3", "2/3", 0.3178], ["Ti", "1b", 0, 0, 0.5], ["Cl", "6i", 0.159, 0.841, 0.7333]]}}, "values": {"formation_energy_eV_per_atom": -1.666, "energy_above_hull_meV_per_atom": 0, "band_gap_eV": 1.74, "gap_is_direct": false, "least_direct_gap_eV": 1.81, "density_g_per_cm3": 4.62, "volume_Å3_per_atom": 24.33, "magnetic_order": "antiferromagnetic", "kind_of_order_is_decided_in_this_method": true, "net_moment_μB_per_formula_unit": 0.0, "formation_energy_with_spin_orbit_eV_per_atom": -1.626, "band_gap_with_spin_orbit_eV": 1.73, "dimensions_of_bonding": 3, "is_polar": false, "nearest_neighbours_Å": {"Ti–Cl": 2.42, "Li–Cl": 2.49, "Tl–Cl": 3.31}, "neighbours": {"Li": "6 Cl (2 at 2.49 and 4 at 2.51 Å) [LiCl₆ octahedron, angles 85 to 95°]", "Tl": "12 Cl at 3.31 to 3.86 Å [TlCl₁₂ anticuboctahedron]", "Ti": "6 Cl (4 at 2.42 and 2 at 2.44 Å) [TiCl₆ octahedron]", "Cl1": "1 Ti at 2.44 Å, 1 Li at 2.49 Å and 4 Tl (1 at 3.31, 2 at 3.43 and 1 at 3.86 Å)", "Cl2": "1 Ti at 2.42 Å, 1 Li at 2.51 Å and 4 Tl (2 at 3.45, 1 at 3.46 and 1 at 3.70 Å)"}, "shortest_distances_of_other_pairs_Å": {"Li–Ti": 2.96}, "lowest_mixture_of_other_formulas": [{"formula": "Tl3Ti2Cl9", "space_group": "Cmc2_1", "share_of_atoms": 0.7, "formation_energy_eV_per_atom": -1.616, "structure_is_by_analogy": true}, {"formula": "LiCl", "space_group": "Fm-3m", "share_of_atoms": 0.2, "formation_energy_eV_per_atom": -2.07, "structure_is_from": "the Materials Project"}, {"formula": "TlCl", "space_group": "Pm-3m", "share_of_atoms": 0.1, "formation_energy_eV_per_atom": -1.158, "structure_is_from": "the Materials Project"}], "energy_above_that_mixture_meV_per_atom": -5}, "notes_on_the_results": {"notes": ["DFT reaches this structure both by itself and after a learned potential has taken the relaxation's first steps. No distortion of lower symmetry was looked for, except any that an order of spins or orbitals brings, so the crystal may be unstable against one.", "The crystal's relaxation began in space group P-3m1 with 10 atoms in the primitive cell, and didn't keep that symmetry.", "Through its 6 Cl, Li shares faces with 6 Tl and 2 Ti, and corners with 6 Tl. Through its 12 Cl, Tl shares faces with 3 Li, 8 Tl and 3 Ti, and corners with 3 Li, 6 Tl and 3 Ti. Through its 6 Cl, Ti shares faces with 2 Li and 6 Tl, and corners with 6 Tl.", "Occupations of the d shells' natural orbitals, out of 1 for each spin, with U = 1.4 eV on Ti: Ti, majority 0.99, 0.27, 0.25, 0.11 × 2 and minority 0.24, 0.23, 0.09 × 2, 0.07.", "The electrons with a U may settle in several states, and this is the lowest that a search found in this cell. The orbitals with a U have less symmetry than the starting structure, and the atoms were free to follow."]}, "run_times": {"relaxation_and_ground_state": ["The learned potential PET-MAD, first guess at the structure, which DFT may not use (10 atoms): 9 s on 4 vCPUs (Intel Xeon).", "Our DFT code, r²SCAN+U+rVV10 single point, 17 runs: from 7 s (10 atoms, 30 k-points, light settings) to 34 s (20 atoms, 16 k-points, spin-polarised, light settings) on 4 vCPUs (Intel Xeon), summing to 6.6 min.", "Our DFT code, r²SCAN+U+rVV10 single point, 3 runs (20 atoms, spin-polarised, light settings): from 7 s to 15 s (both of those: 18 k-points) on 16 vCPUs, summing to 32 s.", "Our DFT code, r²SCAN+U+rVV10 search for the lowest filling of the orbitals, 5 runs (spin-polarised, light settings): from 56 s (20 atoms, 12 k-points) to 3.6 min (10 atoms, 18 k-points) on 4 vCPUs (Intel Xeon), summing to 13 min.", "Our DFT code, r²SCAN+U+rVV10 relaxation, 7 runs (spin-polarised): from 13 s (10 atoms, 36 k-points, 5 steps) to 63 s (20 atoms, 96 k-points, 2 steps) on 16 vCPUs (Intel Xeon), summing to 3.5 min.", "Our DFT code, r²SCAN+U+rVV10 single point with band energies, 4 runs (20 atoms, spin-polarised): from 16 s (96 k-points, bands at 39 k-points) to 54 s (96 k-points, bands at 64 k-points) on 16 vCPUs, summing to 2.0 min.", "Our DFT code, r²SCAN+U+rVV10+SOC single point with band energies (20 atoms, 18 k-points, bands at 12 k-points): 49 s on 16 vCPUs (Intel Xeon).", "Together these used 3.1 vCPU-hours."]}}